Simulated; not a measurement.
{"formula": "MgZnSe2", "space_group": "Pmn2_1", "property": "point defect", "of": {"defect": "Al on Mg's site"}, "method": {"name": "HSE06 supercell at one k-point, with the atoms held where r²SCAN+rVV10 left them after a search in PBEsol, and corrected for its size", "program": "VASP 6.6.1, with our DFT code for the band gap and the permittivities, and pydefect 0.10.1 for the correction", "known_error": "Twenty donors' levels were 0.13 eV from measured ones on average, but the eight deeper than 0.1 eV were 0.3 off and the worst 1.2."}, "notes": ["Charges from +1 to −1 were calculated, in a supercell of 48 atoms whose images lie 9.8 Å apart. There, at one mean-value k-point, away from Γ, VASP relaxed twelve defect structures with PBEsol, and then, with r²SCAN+rVV10, the best at each charge that the defect held. A relaxation stops, often at its first step in the second functional, once it is predicted to gain under 4 meV more in the first or 8 meV in the second, and that gain is counted. One that runs out of steps may have up to 50 meV left. The size correction (after Kumagai and Oba) uses a static permittivity of 7.6 to 8.2 by axis.", "Only the nearest neighbours are listed, so longer bonds may be left out.", "The remaining notes are on the crystal's structure and ground state.", "The gap in r²SCAN+rVV10 is typically 20 to 30% too narrow, by our tests."], "caution": "Some of these results are doubtful; see the notes after them.", "values": {"host_band_gap_eV": 3.01, "stable_charges": [1, 0], "transition_levels": [{"charges": "+1/0", "above_valence_band_eV": 2.97, "below_conduction_band_eV": 0.04, "kind": "shallow donor"}]}, "structure": {"cell": {"a": 4.079, "b": 7.131, "c": 6.657}, "sites": [["Mg", "2a", 0, 0.0864, 0], ["Zn", "2a", 0, 0.4209, 0.499], ["Se", "2a", 0, 0.0958, 0.6168], ["Se", "2a", 0, 0.4262, 0.129]], "relaxed_in": "r²SCAN+rVV10", "starting_structure": "a calculated one from the Alexandria database"}, "ground_state": {"method": "r²SCAN+rVV10", "program": "our DFT code", "energy_above_hull_meV_per_atom": 27, "magnetic_order": "none"}, "notes_on_the_results": {"notes": ["VASP then ran HSE06 on three of the defect's structures and on the perfect cell, with the atoms held. Those are the states that were stable in r²SCAN or might become so, and the hybrid hasn't tested any other charge. The valence-band top is the perfect cell's highest level, moved by r²SCAN's step from its k-point to the true top, and the gap of 3.0 eV is HSE06's by our DFT code.", "As the Fermi level rises through the gap, the defect's charge goes from +1 to 0. (+1/0) is shallow: no deeper state of its electron was found, and a hydrogen-like model with a calculated band mass of 0.18 free-electron masses binds it by roughly 0.04 eV. No negative state was found to be stable in the gap (though the crossing (+1/−1) lies only 0.14 eV inside the conduction band).", "Counting from the valence-band top, the study from r²SCAN+rVV10's energies, in the same gap, has (+1/0) shallow, about 0.04 eV from the conduction-band bottom by a hydrogen-like model.", "At a charge of +1, it has 4 Se at 2.40 to 2.43 Å, where Mg had 4 Se at 2.54 to 2.57 Å.", "A shallow level's depth isn't the hybrid's own, since the model takes its mass and permittivity from the study in r²SCAN. HSE06 often makes so wide a gap too narrow, by a few tenths of an eV or, in the widest, by over 2 eV, so levels may lie further from one edge or both than is given, and one just inside the true gap may be missed.", "Another form of this crystal is 3 meV per atom lower, so this one may be unstable to a distortion that this supercell can't hold."]}, "run_times": {"this_property": ["Our DFT code, r²SCAN single point, 2 runs (8 atoms): 9 s (54 k-points) and 15 s (192 k-points) on 4 vCPUs (AMD EPYC).", "Our DFT code, r²SCAN single point with band energies, 3 runs (8 atoms): from 8 s (54 k-points, bands at 4 k-points) to 15 s (108 k-points, bands at 4 k-points) on 4 vCPUs (AMD EPYC), summing to 37 s.", "Our DFT code, HSE06 single point (8 atoms, 54 k-points): 28 s on 16 vCPUs (AMD EPYC).", "Our DFT code, r²SCAN DFPT Γ-point phonons, permittivity and Born charges with their ground state (8 atoms, 90 k-points, further k-points of its own for the field's response): 63 s on 16 vCPUs (AMD EPYC).", "pydefect, finite-size charge corrections, 16 runs: 2 to 3 s each on 4 vCPUs (AMD EPYC), summing to 36 s.", "Its runs, timed or not, include those on the perfect crystal, and the semilocal search for the defect's structures."]}}